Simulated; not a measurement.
{"formula": "CdMnPa2O8", "space_group": "C2", "property": "band gap", "method": {"name": "HSE06, without phonons or spin–orbit coupling, but for the values that name the coupling", "program": "dft", "known_error": "In our tests on 44 magnetic insulators of 3d metals, HSE06 missed the measured gap, mostly an edge of absorption, by 0.7 eV on average, and was usually too wide."}, "notes": ["Whether the gap is direct is judged in the zone of the magnetic cell, which is twice as large as the crystal's primitive cell and folds its bands.", "Excitations within a partly filled d shell can absorb light far below this gap.", "That is with the moments along c, and is only an estimate, since a magnet's band edges may be other states in the two methods.", "The remaining notes are on the crystal's structure and ground state.", "Few compounds of Pa have been made, so a missing competing phase is likelier than usual.", "r²SCAN can choose the wrong magnetic order, or give one to a crystal that really has none."], "structure": {"cell": {"a": 6.894, "b": 10.922, "c": 5.23, "beta": 131.01}, "sites": [["Cd", "2a", 0, 0, 0], ["Mn", "2b", 0, 0.6982, 0.5], ["Pa", "2a", 0, 0.4874, 0], ["Pa", "2b", 0, 0.2407, 0.5], ["O", "4c", 0.1857, 0.3913, 0.8663], ["O", "4c", 0.2151, 0.6518, 0.9695], ["O", "4c", 0.2195, 0.8141, 0.555], ["O", "4c", 0.2483, 0.5866, 0.4919]], "relaxed_in": "r²SCAN", "starting_structure": "a calculated one from the Alexandria database"}, "values": {"band_gap_eV": 3.03, "gap_type": "indirect", "least_direct_gap_eV": 3.12, "band_gap_with_spin_orbit_eV": 3.0}, "ground_state": {"method": "r²SCAN", "program": "dft", "energy_above_hull_meV_per_atom": 106, "band_gap_eV": 1.86, "band_gap_with_spin_orbit_eV": 1.83, "magnetic_order": "antiferromagnetic"}, "notes_on_the_results": {"notes": ["The gap with spin–orbit coupling is HSE06's, less the 0.03 eV that the coupling takes from the gap in r²SCAN on this structure.", "The remaining notes are on the crystal's structure and ground state.", "The crystal's relaxation began in space group I-4 with 12 atoms in the primitive cell, and didn't keep that symmetry."]}, "run_times": {"this_property": ["HSE06 single point with band energies (24 atoms, 24 k-points, bands at 4 k-points, spin-polarised): 6.3 min on 16 vCPUs (Intel Xeon)."]}}